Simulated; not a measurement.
{"formula": "Rb3CaGe2Cl9", "space_group": "P-3m1", "property": "effective masses", "method": {"name": "r²SCAN+rVV10 without spin–orbit coupling or phonons, as the bare bands' conductivity masses, averaged over each edge's carriers at 300 K", "program": "The DFT code and BoltzTraP2 26.3.1", "known_error": "In our tests against HSE06 with spin–orbit coupling, r²SCAN's mean masses were 8% off for the electrons of 12 semiconductors and 13% off for the holes of nine, which were mostly too light."}, "notes": ["A carrier's mass is the harmonic mean over directions.", "The distance to the next band is the least at one k-point, among the states within 0.1 eV of the edge.", "The remaining notes are on the crystal's structure and ground state.", "The gap of a halide in r²SCAN+rVV10 is typically 25 to 35% too narrow, by our tests."], "values": {"electron_mass_mₑ": 0.67, "electron_masses_by_direction_mₑ": {"in the ab plane": 0.58, "along c": 1.0}, "electron_density_of_states_mass_mₑ": 0.61, "effective_density_of_conduction_states_at_300_K_per_cm3": 1.2e+19, "conduction_bottom_at": "Γ", "distance_to_the_next_conduction_band_eV": 0.1, "hole_mass_mₑ": 0.59, "hole_masses_by_direction_mₑ": {"in the ab plane": 0.61, "along c": 0.57}, "hole_density_of_states_mass_mₑ": 0.55, "effective_density_of_valence_states_at_300_K_per_cm3": 1e+19, "valence_top_at": "Γ", "distance_to_the_next_valence_band_eV": 2.04}, "structure": {"cell": {"a": 7.425, "c": 9.098}, "sites": [["Rb", "1a", 0, 0, 0], ["Rb", "2d", "1/3", "2/3", 0.33], ["Ca", "1b", 0, 0, 0.5], ["Ge", "2d", "1/3", "2/3", 0.8378], ["Cl", "3e", 0.5, 0, 0], ["Cl", "6i", 0.1688, 0.8312, 0.6698]], "relaxed_in": "r²SCAN+rVV10", "starting_structure": "a calculated one from the Alexandria database"}, "ground_state": {"method": "r²SCAN+rVV10", "program": "dft", "energy_above_hull_meV_per_atom": 55, "magnetic_order": "none"}, "run_times": {"this_property": ["r²SCAN+rVV10 single point with band energies, 5 runs (15 atoms, 18 k-points): from 11 s (bands at 24 k-points) to 33 s (bands at 320 k-points) on 16 vCPUs (Intel Xeon), summing to 93 s.", "BoltzTraP2, band interpolation and Boltzmann transport (15 atoms, 4 bands, 361 irreducible k-points): 3 s on 4 vCPUs (Intel Xeon).", "Together these used 25 vCPU-minutes."]}}